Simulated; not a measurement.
{"material": "amorphous SiO₂/largely crystalline HfO₂ with an oxide layer of 75% Mg and 25% V", "family": "dipole layers between amorphous silica and largely crystalline hafnia", "design": {"dopant": "V", "codopant": "Mg", "share": 75}, "added_cations_1e14_per_cm2": {"Mg": 5.44, "V": 1.81}, "method": "Learned potentials made this structure. NEP89 quenched the two films, and PET-MAD relaxed them, and then, with every mass set to 25 u, melted the middle of the stack at 5000 K, held it at 3200 K for 4.5 ps, cooled it to 1400 K in 9 ps and then to 100 K, and relaxed it. r²SCAN at 500 eV (PAW, Γ point, dipole correction) then relaxed it for up to 12 steps, towards 0.12 eV/Å. Atoms tagged 0 stayed where the potentials put them, and those tagged 2 moved as one body. The undoped stacks' and crystalline oxides' values were calculated beforehand in the DFT code, with the same PAW files. A threshold shift is the vacuum step of a blank, which is the same stack with a layer of HfO₂, less this stack's.", "check_against_measurements": "This method missed its check: for six elements, differences between mean shifts were 0.32 V off, where 0.25 was allowed and predicting no change gives 0.44. That supports a large change's direction, and not its size. The other quantities are unchecked. No measured shift was compared for V.", "limits": "There is no silicon channel, gate metal or fixed charge, and the layer was put at the interface by hand. The potentials have no explicit long-range electrostatics. PET-MAD's energies favour large dipoles more than r²SCAN's do, so it probably exaggerates differences between layers. The slab's free faces can set its gap. The melt's height is fixed by an assumed volume for each oxide, which the added thickness mostly repeats.", "note": "This is one small glass. Its step scatters from glass to glass by 0.6 to 1.2 V, depending on the layer, so only the mean of many is a prediction. A state's shares are as the DFT code divides it among the atoms, and another division would give other shares.", "zero_of_the_shifts": "The blank only adds HfO₂ to HfO₂, which should shift nothing, yet its vacuum step lies 0.26 ± 0.05 V from that of the stack with no layer, for an unknown cause. So the zero of these shifts is unsure by about that much, and those from the blank were mostly more negative than the measured ones.", "threshold_shift_of_all_cells_V": {"mean": -0.298, "standard_error": 0.081, "cells": 127, "mean_from_the_stack_with_no_layer": -0.029}, "r2SCAN": {"vacuum_step_hafnia_less_silica_eV": 0.697, "slab_gap_eV": 2.059, "highest_filled_state_shares": {"O": 0.95, "Si": 0.0, "Hf": 0.05, "V": 0.0, "Mg": 0.0}, "lowest_empty_state_shares": {"O": 0.27, "Si": 0.01, "Hf": 0.0, "V": 0.71, "Mg": 0.01}, "threshold_shift_V": -2.323, "largest_force_left_eV_per_angstrom": 0.1, "dopants": {"Mg": {"effective_coordination_number": 4.22, "oxygen_bond_angstrom": 2.038, "share_of_its_oxygens_on_Si": 0.63, "share_of_its_oxygens_on_Hf": 0.21}, "V": {"effective_coordination_number": 3.52, "oxygen_bond_angstrom": 1.72, "share_of_its_oxygens_on_Si": 0.14, "share_of_its_oxygens_on_Hf": 0.43}}, "Si_O_Si_bridges": 43, "oxygens_on_one_Si": 10, "O_O_bonds": 0}, "structure_from_the_learned_potentials": {"cell_angstrom": [10.5, 10.5, 29.0], "elements": "O Si O O O O O O O O O O O Si Si Si O O Si Si O O O O Si Si O Si Si O Si O Si O O O O Si O Si Si O O O Si O O O O O Si O O O O O O O Si O Si O Si O O Si Si Si Si O O O O Hf O O O Hf O O O Hf O O Hf O O Hf Hf O O Hf O O O O Hf O O O O Hf Hf O Hf O Hf Hf O Hf O O O Hf O O Hf O O Hf O O O Hf Hf O Hf O O O O Hf Hf O O Hf O O O O O Hf O O V Mg O Mg O Mg O Mg O O O O V O Mg O O Mg O", "tags": "1001100011101111001100100000111001101100011111010110100111100001110011001211212221112211222111111221212222212112122211212211211122122112211122211111111111111111111", "positions_angstrom": [[9.421, 10.244, 12.282], [8.002, 7.991, 6.243], [7.133, 3.147, 7.614], [7.881, 6.549, 9.695], [3.467, 7.842, 10.192], [8.863, 3.274, 5.706], [6.727, 7.056, 5.856], [1.797, 2.548, 8.693], [0.319, 4.989, 12.679], [2.975, 5.113, 11.077], [0.742, 8.866, 14.146], [3.029, 1.208, 6.779], [6.341, 1.286, 12.452], [8.577, 9.028, 11.574], [10.068, 3.679, 12.009], [1.814, 8.823, 12.976], [7.755, 9.486, 5.582], [6.931, 1.698, 5.357], [3.574, 4.045, 12.227], [0.138, 0.705, 11.844], [6.109, 5.636, 7.989], [7.339, 0.576, 7.718], [10.439, 3.592, 10.421], [2.779, 5.827, 8.595], [5.842, 5.8, 6.402], [6.678, 1.872, 8.484], [9.803, 2.257, 8.162], [6.895, 0.259, 6.159], [4.548, 8.962, 9.682], [3.348, 9.189, 13.251], [0.262, 7.598, 15.095], [10.271, 7.116, 8.374], [10.006, 3.238, 6.844], [3.097, 2.556, 11.946], [5.112, 4.139, 12.715], [5.298, 10.439, 6.161], [5.163, 5.86, 10.229], [6.305, 0.502, 11.035], [10.113, 4.796, 7.289], [2.876, 5.554, 6.995], [8.895, 7.682, 9.033], [6.839, 1.743, 10.089], [8.544, 4.103, 12.374], [8.158, 7.865, 12.564], [1.592, 5.845, 13.247], [6.466, 2.574, 14.572], [8.03, 8.326, 7.828], [2.814, 4.827, 13.498], [1.516, 6.285, 6.41], [7.281, 9.773, 10.963], [6.01, 1.12, 14.132], [4.183, 9.732, 8.327], [4.821, 10.259, 10.775], [0.881, 2.665, 6.194], [4.234, 6.1, 6.272], [9.411, 8.595, 10.251], [10.473, 2.166, 12.583], [1.504, 10.288, 12.142], [3.557, 6.167, 10.006], [3.01, 3.944, 6.802], [10.464, 6.344, 6.95], [6.355, 4.455, 5.587], [4.367, 0.51, 7.365], [0.567, 8.075, 16.529], [0.236, 1.002, 10.259], [6.303, 6.544, 9.31], [2.219, 2.569, 7.113], [7.271, 3.165, 6.001], [0.345, 2.376, 9.408], [5.868, 8.117, 9.305], [9.401, 7.14, 5.944], [5.075, 1.674, 8.267], [7.379, 9.998, 19.799], [9.169, 10.082, 23.215], [2.13, 9.499, 18.143], [0.334, 10.045, 19.824], [5.669, 8.618, 21.821], [9.198, 5.799, 19.522], [2.169, 0.841, 21.635], [2.17, 3.366, 21.823], [7.42, 0.875, 23.59], [7.383, 8.518, 18.312], [9.243, 4.437, 17.96], [9.094, 7.231, 18.199], [7.418, 7.5, 22.111], [3.917, 6.126, 23.582], [7.163, 7.76, 16.263], [3.735, 3.079, 17.992], [2.17, 10.083, 23.216], [3.92, 8.934, 23.642], [9.167, 0.835, 21.632], [5.64, 0.654, 19.477], [7.426, 2.021, 19.956], [9.145, 1.983, 17.987], [2.057, 1.876, 17.993], [7.342, 7.246, 19.991], [7.516, 3.257, 18.292], [3.919, 0.876, 23.586], [2.169, 8.616, 21.824], [5.629, 8.037, 13.931], [5.67, 6.092, 21.63], [2.248, 5.834, 19.428], [3.919, 2.251, 22.115], [9.169, 3.361, 21.826], [5.669, 4.835, 23.211], [7.416, 3.685, 23.641], [3.918, 7.502, 22.113], [0.376, 3.237, 18.414], [7.418, 8.934, 23.638], [3.946, 8.528, 18.243], [3.876, 1.946, 19.929], [0.42, 3.682, 23.641], [7.394, 4.671, 19.749], [5.67, 10.084, 23.215], [9.171, 8.613, 21.823], [0.416, 6.124, 23.591], [9.1, 0.605, 19.509], [4.067, 4.663, 19.271], [9.172, 6.085, 21.63], [2.176, 0.519, 19.538], [2.163, 6.09, 21.632], [3.92, 3.685, 23.641], [0.463, 4.703, 19.817], [0.24, 8.578, 18.371], [0.419, 7.496, 22.116], [3.926, 7.201, 19.997], [5.702, 5.866, 19.533], [5.688, 9.742, 17.967], [0.42, 8.932, 23.643], [7.418, 6.126, 23.582], [5.681, 2.207, 18.013], [2.169, 4.834, 23.214], [7.418, 2.248, 22.116], [0.574, 7.213, 19.888], [3.86, 3.705, 16.149], [0.42, 2.248, 22.115], [5.669, 3.368, 21.82], [9.073, 9.72, 17.955], [6.462, 4.864, 17.352], [0.383, 2.021, 20.005], [5.672, 0.842, 21.634], [9.169, 4.833, 23.215], [0.417, 0.873, 23.587], [4.123, 8.877, 15.991], [4.735, 9.263, 14.525], [7.636, 8.418, 14.484], [1.328, 6.316, 14.803], [6.83, 3.287, 12.696], [4.438, 0.724, 14.107], [3.371, 0.73, 12.431], [7.028, 5.465, 14.74], [2.845, 5.535, 16.298], [9.312, 7.139, 14.67], [6.591, 10.213, 14.675], [4.721, 6.111, 15.669], [2.692, 6.893, 17.789], [6.329, 6.189, 16.165], [1.718, 7.272, 12.408], [5.171, 4.156, 14.806], [3.958, 9.946, 19.763], [5.621, 7.18, 18.05], [8.49, 5.956, 13.368], [1.947, 4.438, 17.807]]}, "structure_after_r2SCAN": {"cell_angstrom": [10.5, 10.5, 29.0], "elements": "O Si O O O O O O O O O O O Si Si Si O O Si Si O O O O Si Si O Si Si O Si O Si O O O O Si O Si Si O O O Si O O O O O Si O O O O O O O Si O Si O Si O O Si Si Si Si O O O O Hf O O O Hf O O O Hf O O Hf O O Hf Hf O O Hf O O O O Hf O O O O Hf Hf O Hf O Hf Hf O Hf O O O Hf O O Hf O O Hf O O O Hf Hf O Hf O O O O Hf Hf O O Hf O O O O O Hf O O V Mg O Mg O Mg O Mg O O O O V O Mg O O Mg O", "tags": "1001100011101111001100100000111001101100011111010110100111100001110011001211212221112211222111111221212222212112122211212211211122122112211122211111111111111111111", "positions_angstrom": [[9.399, 10.248, 12.279], [8.002, 7.991, 6.243], [7.133, 3.147, 7.614], [7.885, 6.535, 9.673], [3.473, 7.831, 10.184], [8.863, 3.274, 5.706], [6.727, 7.056, 5.856], [1.797, 2.548, 8.693], [0.313, 4.976, 12.684], [2.988, 5.093, 11.075], [0.707, 8.846, 14.171], [3.029, 1.208, 6.779], [6.328, 1.291, 12.472], [8.556, 9.023, 11.593], [10.052, 3.679, 12.022], [1.787, 8.81, 13.012], [7.755, 9.486, 5.582], [6.931, 1.698, 5.357], [3.55, 4.035, 12.258], [0.121, 0.701, 11.853], [6.109, 5.636, 7.989], [7.339, 0.576, 7.718], [10.421, 3.585, 10.426], [2.779, 5.827, 8.595], [5.842, 5.8, 6.402], [6.678, 1.872, 8.484], [9.803, 2.257, 8.162], [6.895, 0.259, 6.159], [4.551, 8.963, 9.689], [3.314, 9.203, 13.289], [0.227, 7.594, 15.147], [10.271, 7.116, 8.374], [10.006, 3.238, 6.844], [3.071, 2.546, 11.966], [5.08, 4.13, 12.756], [5.298, 10.439, 6.161], [5.171, 5.853, 10.232], [6.296, 0.509, 11.055], [10.113, 4.796, 7.289], [2.876, 5.554, 6.995], [8.895, 7.682, 9.033], [6.838, 1.735, 10.084], [8.527, 4.097, 12.386], [8.129, 7.864, 12.578], [1.562, 5.839, 13.291], [6.444, 2.56, 14.62], [8.03, 8.326, 7.828], [2.776, 4.812, 13.511], [1.516, 6.285, 6.41], [7.271, 9.779, 10.97], [6.01, 1.106, 14.163], [4.183, 9.732, 8.327], [4.828, 10.256, 10.764], [0.881, 2.665, 6.194], [4.234, 6.1, 6.272], [9.387, 8.586, 10.26], [10.452, 2.163, 12.584], [1.472, 10.28, 12.17], [3.563, 6.154, 10.016], [3.01, 3.944, 6.802], [10.464, 6.344, 6.95], [6.355, 4.455, 5.587], [4.367, 0.51, 7.365], [0.524, 8.09, 16.572], [0.239, 0.996, 10.262], [6.302, 6.544, 9.316], [2.219, 2.569, 7.113], [7.271, 3.165, 6.001], [0.344, 2.373, 9.42], [5.865, 8.113, 9.292], [9.401, 7.14, 5.944], [5.075, 1.674, 8.267], [7.346, 9.983, 19.888], [9.137, 10.075, 23.319], [2.111, 9.501, 18.233], [0.303, 10.017, 19.907], [5.636, 8.611, 21.926], [9.16, 5.796, 19.625], [2.136, 0.834, 21.739], [2.137, 3.359, 21.927], [7.387, 0.868, 23.695], [7.358, 8.512, 18.407], [9.213, 4.434, 18.078], [9.069, 7.218, 18.289], [7.386, 7.492, 22.215], [3.885, 6.119, 23.687], [7.133, 7.749, 16.322], [3.704, 3.066, 18.097], [2.137, 10.076, 23.32], [3.888, 8.927, 23.747], [9.135, 0.828, 21.736], [5.608, 0.645, 19.582], [7.396, 2.012, 20.053], [9.114, 1.974, 18.09], [2.025, 1.872, 18.098], [7.306, 7.245, 20.084], [7.486, 3.241, 18.39], [3.887, 0.869, 23.69], [2.137, 8.609, 21.928], [5.599, 8.024, 13.975], [5.637, 6.085, 21.734], [2.206, 5.831, 19.542], [3.886, 2.244, 22.22], [9.136, 3.354, 21.931], [5.637, 4.828, 23.316], [7.384, 3.678, 23.746], [3.885, 7.495, 22.217], [0.344, 3.234, 18.531], [7.386, 8.926, 23.742], [3.914, 8.52, 18.367], [3.843, 1.943, 20.014], [0.388, 3.676, 23.746], [7.332, 4.673, 19.816], [5.638, 10.077, 23.319], [9.138, 8.606, 21.928], [0.384, 6.117, 23.696], [9.072, 0.59, 19.61], [4.049, 4.669, 19.349], [9.14, 6.078, 21.735], [2.139, 0.512, 19.641], [2.131, 6.083, 21.737], [3.887, 3.678, 23.745], [0.43, 4.69, 19.936], [0.22, 8.564, 18.449], [0.386, 7.489, 22.221], [3.896, 7.203, 20.09], [5.665, 5.877, 19.664], [5.647, 9.726, 18.064], [0.387, 8.925, 23.747], [7.386, 6.12, 23.687], [5.653, 2.2, 18.11], [2.136, 4.827, 23.319], [7.385, 2.241, 22.221], [0.545, 7.203, 19.972], [3.812, 3.684, 16.234], [0.387, 2.24, 22.22], [5.636, 3.361, 21.925], [9.044, 9.708, 18.045], [6.483, 4.824, 17.325], [0.352, 1.998, 20.104], [5.639, 0.835, 21.738], [9.137, 4.826, 23.319], [0.384, 0.866, 23.691], [4.112, 8.88, 16.032], [4.713, 9.258, 14.57], [7.6, 8.402, 14.539], [1.289, 6.31, 14.839], [6.812, 3.322, 12.798], [4.437, 0.725, 14.156], [3.305, 0.743, 12.55], [6.965, 5.466, 14.738], [2.829, 5.522, 16.442], [9.28, 7.135, 14.703], [6.601, 10.202, 14.682], [4.677, 6.092, 15.753], [2.636, 6.898, 17.893], [6.298, 6.182, 16.225], [1.71, 7.257, 12.44], [5.129, 4.15, 14.904], [3.926, 9.94, 19.876], [5.596, 7.135, 18.111], [8.43, 5.95, 13.433], [1.917, 4.433, 17.923]]}, "run_times": ["melt and quench of 2 cells with the learned potential PET-MAD, 64 runs (163 atoms): 3,228 to 6,364 s each on 4 vCPUs (AMD EPYC, Intel Xeon).", "r²SCAN relaxation, 128 runs (163 atoms): 107 to 753 s each on 16 vCPUs (AMD EPYC, Intel Xeon).", "HSE06 single point, 4 runs (163 atoms): 547 to 902 s each on 16 vCPUs (AMD EPYC, Intel Xeon)."]}